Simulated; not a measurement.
{"formula": "ThAgIn", "space_group": "P6_3/mmc", "property": "vacancy", "of": {"defect": "Ag vacancy", "charge": 0}, "method": {"name": "r²SCAN supercell, relaxed in a fixed cell", "program": "dft", "known_error": "In 25 pure metals the vacancy's energy was 0.3 eV from the measured one on average and up to 1.1 eV off; no alloy or metallic compound was checked, and of magnetic compounds only two oxides, whose O vacancies were 0.3 and 0.9 eV too high."}, "notes": ["It is in a supercell of 48 atoms that repeats every 10.0 Å.", "In the compound the chemical potential of Ag is at most its element's, and wherever it is lower, the vacancy costs less by as much.", "The values leave out spin–orbit coupling."], "caution": "Some of these results are doubtful; see the notes after them.", "values": {"formation_energy_with_its_atom_put_in_its_element_eV": 1.01, "the_same_with_no_atom_moved_eV": 1.21, "element_as": "fcc Ag (space group Fm-3m)", "change_of_net_moment_muB": 0.0}, "structure": {"cell": {"a": 4.981, "c": 6.891}, "sites": [["Th", "2a", 0, 0, 0], ["Ag", "2c", "1/3", "2/3", 0.25], ["In", "2d", "1/3", "2/3", 0.75]], "relaxed_in": "r²SCAN", "starting_structure": "a calculated one from the Open Quantum Materials Database"}, "ground_state": {"method": "r²SCAN", "program": "dft", "energy_above_hull_meV_per_atom": 16, "magnetic_order": "none"}, "notes_on_the_results": {"notes": ["The energy with no atom moved is rough, since it adds the gain by relaxing as found on the relaxation's coarser k-points.", "Relaxing moves the nearest atoms: 5 In by between 0.02 Å inwards and 0.23 Å outwards; 6 Th by 0.10 Å inwards.", "The final run's finer k-points raised the vacancy's energy by 0.08 eV, which is included. One In lies 9.0 Å away, about as far as the supercell reaches, yet its bond to one Ag, which is 6.7 Å from the defect, goes from 3.45 to 3.64 Å. So the distortion may be that of the defect and its copies together, and a lone one's may differ. A learned potential (PET-OMat) gave DFT its first guess. It finds the crystal itself ready to distort, which may be its own error, so it didn't look for other minima, and one may be lower.", "The remaining notes are on the crystal's structure and ground state.", "The crystal lies 16 meV per atom above another structure of this formula, one from OQMD in space group P-6m2."]}, "run_times": {"this_property": ["The learned potential PET-OMat, relaxations of a supercell with a vacancy (47 atoms, 1 defect position): 17 s on 16 vCPUs (AMD EPYC).", "r²SCAN relaxation in a fixed cell, 2 runs (18 k-points): 71 s (47 atoms, 5 steps) and 84 s (48 atoms, 4 steps) on 16 vCPUs (Intel Xeon).", "r²SCAN single point, 3 runs (47 atoms): from 1.7 min (180 k-points) to 2.4 min (18 k-points, spin-polarised) on 16 vCPUs (Intel Xeon), summing to 6.2 min.", "r²SCAN single point, 3 runs: from 9 s (6 atoms, 144 k-points) to 2.2 min (47 atoms, 18 k-points) on 4 vCPUs (Intel Xeon), summing to 2.8 min.", "Together these used 2.6 vCPU-hours.", "Its runs, timed or not, include those on the perfect crystal, but not any shared ones behind its element's energy."]}}